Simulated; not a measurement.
{"formula": "W3Co3C", "space_group": "Fd-3m", "property": "plasma frequency and Fermi velocity", "method": {"name": "r²SCAN", "program": "The DFT code and BoltzTraP2 26.3.1", "known_error": "In our tests on 28 metals, its plasma frequencies missed the measured ones by 13% in the median and were mostly too high, most of all in the magnets Fe and FeSn, at 1.7 and 2.6 times the measured."}, "notes": ["BoltzTraP2 interpolated the bands from 413 irreducible k-points. The sums over the Fermi surface are at 300 K, without spin–orbit coupling. The plasma frequency is Drude's, unscreened. All electrons are taken to have one mean free path λ, which isn't calculated. Correlations that make electrons heavier are left out.", "These are the figures of the magnetic order that is given, and can change much with that order.", "The remaining notes are on the crystal's structure and ground state.", "r²SCAN puts the magnetic metals Cr, Fe and Co too low in energy beside many of their compounds, so one that has been made can seem unstable, most of all where that element is among its competing phases.", "r²SCAN can give a metal moments that are too large, or that the real one lacks, and can choose the wrong order."], "values": {"plasma_frequency_eV": 1.8, "rms_fermi_velocity_1e5_m_per_s": 1.38, "resistivity_times_mean_free_path_1e-16_ohm_m2": 23.4, "spin_polarisation_of_current_percent": 3}, "structure": {"origin_choice": 2, "cell": {"a": 11.032}, "sites": [["W", "48f", 0.4244, 0.125, 0.125], ["Co", "16c", 0, 0, 0], ["Co", "32e", 0.2052, 0.2052, 0.2052], ["C", "16d", 0.5, 0.5, 0.5]], "relaxed_in": "r²SCAN", "starting_structure": "a calculated one from the Materials Project"}, "ground_state": {"method": "r²SCAN", "program": "dft", "energy_above_hull_meV_per_atom": 95, "magnetic_order": "ferromagnetic"}, "notes_on_the_results": {"notes": ["The mean plasma frequency is 1.29 eV for the majority spin and 1.25 eV for the minority spin, which add in squares. In these sums the two spins have 0.33 and 0.45 states per eV and atom, with root-mean-square velocities of 1.53 and 1.26 × 10⁵ m/s. With one relaxation time, the current's spin polarisation is 3%, in favour of the majority spin."]}, "run_times": {"this_property": ["r²SCAN single point with band energies, 14 runs (28 atoms, 7×7×7 k-mesh, spin-polarised): from 22 s (bands at 16 k-points) to 1.8 min (bands at 207 k-points) on 16 vCPUs (AMD EPYC), summing to 17 min.", "BoltzTraP2, band interpolation and Boltzmann transport, 5 runs (28 atoms): from 11 s (28 bands, 16 irreducible k-points) to 21 s (29 bands, 413 irreducible k-points) on 4 vCPUs (Intel Xeon), summing to 71 s.", "Together these used 4.7 vCPU-hours."]}}